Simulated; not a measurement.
{"formula": "CrMoF6", "space_group": "R-3", "property": "refractive index and optical absorption", "method": {"name": "r²SCAN+U by independent particles, moved to HSE06's gap, without excitons, local fields, phonons or spin–orbit coupling", "program": "dft", "known_error": "We have no test on magnets, and in our tests on 54 other crystals with direct gaps over 1.2 eV, it missed the refractive index measured below the gap by 3% on average."}, "notes": ["In a magnet one shift for all transitions is crude, and those within an ion's own shell, which colour many such crystals, are missing.", "The onsets share the error of HSE06's gap. In our tests on 44 magnetic insulators of 3d metals, HSE06 missed the measured gap, mostly an edge of absorption, by 0.7 eV on average, and was usually too wide.", "Coordinates of k are in the reciprocal axes of the conventional cell.", "The remaining notes are on the crystal's structure and ground state.", "The gap in r²SCAN+U may be too narrow, but a U on Mo or W can also open a gap in a crystal that is really a metal.", "r²SCAN+U can choose the wrong magnetic order, or give one to a crystal that really has none."], "structure": {"cell": {"a": 5.067, "c": 13.883}, "sites": [["Cr", "3a", 0, 0, 0], ["Mo", "3b", 0, 0, 0.5], ["F", "18f", 0.0156, 0.3725, 0.7467]], "relaxed_in": "r²SCAN+U (U = 1 eV on Cr and 2.7 eV on Mo)", "starting_structure": "a calculated one from the Materials Project"}, "values": {"refractive_index_at_long_wavelengths": 1.64, "electronic_permittivity": 2.7, "refractive_index_at_589_nm": 1.67, "refractive_index_at_589_nm_by_polarisation": {"across c": 1.66, "along c": 1.68}, "birefringence_at_long_wavelengths": 0.018, "birefringence_at_589_nm": 0.022, "abbe_number": 34, "onset_of_direct_absorption_at_1_per_μm_eV": 4.22, "onset_above_band_gap_eV": 1.02, "onset_of_direct_absorption_at_10_per_μm_eV": 4.61, "direct_absorption_at_589_nm_per_μm": 0, "efficiency_of_an_ideal_solar_cell_0.5_μm_thick_by_direct_absorption_percent": 0.0}, "ground_state": {"method": "r²SCAN+U", "program": "dft", "energy_above_hull_meV_per_atom": 0, "magnetic_order": "ferrimagnetic"}, "notes_on_the_results": {"notes": ["Every transition is moved up by 0.26 eV, which makes the least direct gap 4.08 eV, as in HSE06. The band gap in HSE06 is 3.20 eV, and without a phonon or the flip of a spin nothing is absorbed between the two.", "The transition across r²SCAN+U's least direct gap, at the zone-boundary point k = (0, 0.5, 1), is forbidden or nearly so: its Kane energy 2|p|²/m is under 0.01 eV. No transition at that point up to 3.0 eV higher has a mean Kane energy of 1 eV.", "The polarisations' onsets lie close together: their spread, from where one reaches 1 per μm to where all do, is 0.07 eV.", "Up to 11 eV, the mean ε₂, smoothed, has peaks of 1.3 at 4.7 eV, 1.2 at 5.1 eV, 0.79 at 6.3 eV and 3.7 at 8.7 eV.", "Sunlight (AM1.5G) offers 1.1 mA/cm² above the band gap of 3.20 eV, of which a film 500 nm thick on a mirror, with no reflection at its front, absorbs 0.0 by direct transitions. With only the radiative loss of a perfect absorber with that gap, a film's efficiency would be 0.0%.", "The remaining notes are on the crystal's structure and ground state.", "The crystal's relaxation began in space group P-1 with 8 atoms in the primitive cell, and ended within 0.03 Å of the higher symmetry of space group R-3."]}, "run_times": {"this_property": ["HSE06 single point with band energies (8 atoms, 60 k-points, bands at 4 k-points, spin-polarised): 16 s on 16 vCPUs (AMD EPYC).", "PBEsol+U single point (8 atoms, 3×3×3 k-mesh, spin-polarised): 7 s on 4 vCPUs (AMD EPYC).", "HSE06 single point (8 atoms, 60 k-points, spin-polarised): 67 s on 16 vCPUs (AMD EPYC).", "r²SCAN+U single point with independent-particle optics, 2 runs (8 atoms, 448 k-points, spin-polarised): 39 s (1 k-point for the optics, 25 empty bands) and 4.3 min (34 empty bands) on 16 vCPUs (AMD EPYC).", "Together these used 1.7 vCPU-hours."]}}